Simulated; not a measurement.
{"formula": "Mg2GeSe4", "space_group": "Pnma", "property": "point defect", "of": {"defect": "Se vacancy", "site": ["Se", "8d", 0.168, 0.5157, 0.2458]}, "method": {"name": "DD-RSH-CAM supercell at one k-point, with the atoms held where r²SCAN left them after a search in PBEsol, and corrected for its size", "program": "VASP 6.6.1, with our DFT code for the band gap and the permittivities, and pydefect 0.10.1 for the correction", "known_error": "Seven anion vacancies' levels were 0.2 eV from measured ones on average."}, "notes": ["Charges from +2 to 0 were calculated, in a supercell of 56 atoms whose images lie 10.1 Å apart. There, at one mean-value k-point, away from Γ, VASP relaxed nine defect structures with PBEsol, and then, with r²SCAN, the best at each charge that the defect held. A relaxation stops, often at its first step in the second functional, once it is predicted to gain under 4 meV more in the first or 8 meV in the second, and that gain is counted. One that runs out of steps may have up to 50 meV left. The size correction (after Kumagai and Oba) uses a static permittivity of 9.8 to 11.5 by axis. Of three sites it is on the one that is lowest at a charge of +2, by 0.10 and 0.21 eV in PBEsol. Its other charges were started only there, and on another site its levels may differ.", "The remaining notes are on the crystal's structure and ground state.", "The gap in r²SCAN is typically 20 to 30% too narrow, by our tests."], "caution": "Some of these results are doubtful; see the notes after them.", "structure": {"cell": {"a": 13.503, "b": 7.856, "c": 6.341}, "sites": [["Mg", "4a", 0, 0, 0], ["Mg", "4c", 0.2312, 0.25, 0.4968], ["Ge", "4c", 0.4116, 0.25, 0.9108], ["Se", "4c", 0.0709, 0.25, 0.748], ["Se", "4c", 0.4073, 0.25, 0.2787], ["Se", "8d", 0.168, 0.5157, 0.2458]], "relaxed_in": "r²SCAN", "starting_structure": "a calculated one from the Materials Project"}, "values": {"host_band_gap_eV": 2.93, "stable_charges": [2, 1, 0], "further_charges_may_be_stable": true, "transition_levels": [{"charges": "+2/+1", "above_valence_band_eV": 1.1, "below_conduction_band_eV": 1.82}, {"charges": "+1/0", "above_valence_band_eV": 1.13, "below_conduction_band_eV": 1.79}]}, "ground_state": {"method": "r²SCAN", "program": "our DFT code", "energy_above_hull_meV_per_atom": 0, "magnetic_order": "none"}, "notes_on_the_results": {"notes": ["VASP then ran DD-RSH-CAM on three of the defect's structures and on the perfect cell, with the atoms held. Those are the states that were stable in r²SCAN or might become so, and the hybrid hasn't tested any other charge. The valence-band top is the perfect cell's highest level, moved by r²SCAN's step from its k-point to the true top, and the gap of 2.9 eV is DD-RSH-CAM's by our DFT code. DD-RSH-CAM's share of exact exchange falls from 100% at short range to 17% at long range, which is the inverse of the crystal's electronic permittivity, and is half way between at 0.4 Å.", "As the Fermi level rises through the gap, the defect's charge seems to go from +2 to +1, then 0. (+2/+1) lies 1.10 eV above the valence-band top and 1.82 eV below the conduction-band bottom. (+1/0) lies 1.13 eV above the valence-band top and 1.79 eV below the conduction-band bottom. No negative state was found to be stable in the gap.", "Counting from the valence-band top, the study from r²SCAN's energies, in HSE06's gap of 2.4 eV, has (+2/+1) at 0.71 eV; (+1/0) at 0.77 eV. That puts (+2/+1) 1.72 eV and (+1/0) 1.66 eV below HSE06's conduction-band bottom.", "At a charge of +2, its nearest Ge (at first 2.38 Å away) moves about 0.6 Å outwards, and its 3 nearest Mg (at first 2.76 to 2.78 Å away) move about 0.3 Å outwards. At a charge of +1, with one unpaired electron and 60% of the atoms' spin on one Ge and one Se, its nearest Ge (at first 2.38 Å away) moves about 0.05 Å inwards, and its 3 nearest Mg (at first 2.76 to 2.78 Å away) move about 0.3 Å outwards. At a charge of 0, its nearest Ge (at first 2.38 Å away) moves about 0.5 Å inwards, and its 3 nearest Mg (at first 2.76 to 2.78 Å away) move about 0.25 Å outwards.", "No run was made at a negative charge, since the search stops where PBEsol shows no level of the defect's own for more electrons, so such a state isn't ruled out.", "The study in r²SCAN has these doubts, which the hybrid hasn't tested. A separate search, for the crystal's doping limits, found this defect lower, with a formation energy at the valence-band top of 6.04 eV at a charge of −2, though perhaps on another site. So a stable charge or a level may be missing or wrong here.", "The charge +1 is stable by only 0.01 eV, which is within this method's error, so it may not be stable at all.", "The remaining notes are on the crystal's structure and ground state.", "Learned potentials relaxed some other structures of this formula and put them higher, and DFT didn't calculate them, so one may still be lower."]}, "run_times": {"this_property": ["Our DFT code, r²SCAN DFPT permittivity and Born charges with their ground state (28 atoms, 24 k-points, further k-points of its own for the field's response): 1.8 min on 16 vCPUs (AMD EPYC).", "Our DFT code, RPA@r²SCAN dielectric matrix at one q-point with its ground state (28 atoms, 2 k-points, 2,806 empty bands, 100 eV screening cutoff): 2.4 min on 16 vCPUs (AMD EPYC).", "Our DFT code, DD-RSH-CAM single point (28 atoms, 18 k-points): 1.9 min on 32 vCPUs (AMD EPYC).", "Our DFT code, DD-RSH-CAM's screened stand-in single point with band energies (28 atoms, 18 k-points, bands at 1 k-point): 5.2 min on 32 vCPUs (AMD EPYC).", "Our DFT code, r²SCAN single point (28 atoms, 18 k-points): 24 s on 4 vCPUs (AMD EPYC).", "Our DFT code, HSE06 single point with band energies (28 atoms, 18 k-points, bands at 1 k-point): 2.7 min on 32 vCPUs (AMD EPYC).", "Our DFT code, r²SCAN single point with band energies (28 atoms, 32 k-points, bands at 4 k-points): 13 s on 16 vCPUs (AMD EPYC).", "Our DFT code, r²SCAN DFPT Γ-point phonons, permittivity and Born charges with their ground state (28 atoms, 24 k-points, further k-points of its own for the field's response): 5.5 min on 16 vCPUs (AMD EPYC).", "pydefect, finite-size charge corrections, 10 runs: 2 to 4 s each on 4 vCPUs, summing to 25 s.", "Its runs, timed or not, include those on the perfect crystal, and the semilocal search for the defect's structures."]}}